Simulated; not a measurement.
{"material": "amorphous Zr₀.₇La₀.₃O₁.₈₅ on 4H-SiC", "family": "amorphous insulators on GaN and silicon carbide", "design": {"channel": "4H-SiC", "host": "Zr", "guest": "La", "share": 0.3, "nitrogen": 0}, "what": "one cell of amorphous Zr₀.₇La₀.₃O₁.₈₅", "formula": "La10Zr24O63", "method": "Quenched from the melt with the learned potential PET-MAD, which also gave the vibrations, and relaxed with its cell in r²SCAN (our DFT code). The gap with vibrations is from one snapshot, so its difference from the gap at rest is noisy. A gap is at Γ. It passes over one filled level for every 20 anions, and up to as many empty ones that are spread over fewer than ten atoms. The optical permittivity is from r²SCAN in VASP.", "check_against_measurements": {"summary": "Barriers for holes were compared with 18 photoemission values from three groups, mostly of simple oxides on GaN. A change of insulator within one group's values was 0.63 eV off, against 1.03 eV for predicting no change, but among the metal oxides alone it was hardly better than predicting no change. Barriers for electrons failed the same check (1.6 eV off, no better than no change), and oxynitrides, the interface's own dipole and the other properties are unchecked.", "properties": {"barrier for holes": {"bar": "missed, with an error in a change of 0.63 eV, where 0.5 was allowed and predicting no change gives 1.03", "least_change_taken_as_resolved": "0.65 eV"}}, "failed": {"barrier for electrons": "an error in a change of 1.63 eV, against a bar of 0.50 and 1.60 for predicting no change"}}, "known_limit": "Against 12 measured cases on GaN and SiC, ten of this method's conduction edges were within about 0.8 eV, as often high as low. MgO's was about 3 eV too low, and that of an oxide of Al and Ti 1.5 eV too high. So a change in the barrier for electrons between insulators was no better than predicting none.", "caveats": ["By our own rule, a cell is partly crystallised if its cations' strongest Bragg peak is over half a perfect crystal's. Glassy ones have 0.15 to 0.4 of it, and some lie between.", "The hybrid's gaps of these glasses can miss those of real films by about 2 eV either way. Silica's is 9.9 eV against a measured 8.9 (Afanas'ev and Stesmans, 2000), and MgO's barriers on GaN are 2.3 eV for holes and 0.1 for electrons, against a measured 1.2 and 2.8 (Supardan and colleagues, 2019)."], "quench_ps": 13.8, "partly_crystallised": false, "density_g_cm3": 5.472, "optical_permittivity_zz": 4.357, "gap_ev": {"r2scan": 4.337, "hse06": 5.405, "dielectric_dependent_pbe0": 5.975, "dielectric_dependent_pbe0_with_vibrations": 5.365}, "cations": {"La": {"anions_around": 7.3, "median_bond_angstrom": 2.508}, "Zr": {"anions_around": 6.208, "median_bond_angstrom": 2.112}}, "largest_force_left_ev_angstrom": 0.04, "structure_from_learned_potential": {"lattice_angstrom": [[11.202, 0.0, 0.0], [0.0, 11.202, 0.0], [0.0, 0.0, 11.202]], "sites_fractional": [["O", 0.7281, 0.8468, 0.1855], ["O", 0.4219, 0.46, 0.9608], ["O", 0.1244, 0.6433, 0.7912], ["O", 0.1107, 0.5486, 0.2849], ["La", 0.1349, 0.307, 0.0549], ["O", 0.3359, 0.7189, 0.9123], ["O", 0.938, 0.6149, 0.4637], ["La", 0.6279, 0.3556, 0.3757], ["Zr", 0.9374, 0.4791, 0.3317], ["O", 0.6105, 0.1823, 0.5094], ["O", 0.9236, 0.3169, 0.9605], ["La", 0.1, 0.9965, 0.0862], ["O", 0.2324, 0.8164, 0.4239], ["O", 0.8661, 0.3308, 0.7378], ["O", 0.457, 0.7307, 0.525], ["La", 0.3927, 0.157, 0.5639], ["O", 0.3043, 0.0384, 0.3702], ["O", 0.7818, 0.0344, 0.3526], ["Zr", 0.1333, 0.9728, 0.455], ["Zr", 0.6634, 0.0077, 0.179], ["O", 0.2881, 0.8089, 0.6933], ["O", 0.0487, 0.4546, 0.6332], ["Zr", 0.5022, 0.3581, 0.0862], ["O", 0.4558, 0.2236, 0.9565], ["Zr", 0.4071, 0.8484, 0.3925], ["Zr", 0.9726, 0.3088, 0.5803], ["Zr", 0.2582, 0.5482, 0.9069], ["O", 0.9199, 0.4638, 0.1533], ["La", 0.7341, 0.6214, 0.1402], ["O", 0.7569, 0.543, 0.343], ["O", 0.2758, 0.1104, 0.1034], ["O", 0.2737, 0.6058, 0.1038], ["O", 0.248, 0.976, 0.9031], ["La", 0.9419, 0.5077, 0.8263], ["Zr", 0.4062, 0.0422, 0.9716], ["Zr", 0.4179, 0.7289, 0.0793], ["Zr", 0.4455, 0.5531, 0.6094], ["O", 0.0893, 0.5183, 0.9887], ["Zr", 0.3692, 0.1712, 0.2574], ["O", 0.8133, 0.3005, 0.2948], ["O", 0.0161, 0.1725, 0.7059], ["Zr", 0.1583, 0.0777, 0.7689], ["Zr", 0.6527, 0.014, 0.4835], ["Zr", 0.6681, 0.6537, 0.8442], ["Zr", 0.762, 0.6122, 0.5223], ["O", 0.5358, 0.1978, 0.198], ["O", 0.9301, 0.6963, 0.1984], ["O", 0.673, 0.4756, 0.7902], ["O", 0.3107, 0.1791, 0.7609], ["O", 0.7406, 0.7873, 0.4947], ["O", 0.6681, 0.8315, 0.7958], ["O", 0.8413, 0.008, 0.8626], ["O", 0.5957, 0.018, 0.0053], ["O", 0.4914, 0.3348, 0.6702], ["O", 0.68, 0.3922, 0.0684], ["Zr", 0.662, 0.0147, 0.8341], ["La", 0.3241, 0.5071, 0.2983], ["O", 0.2122, 0.0464, 0.5977], ["O", 0.3925, 0.2846, 0.3972], ["Zr", 0.9308, 0.1535, 0.3257], ["O", 0.0135, 0.8529, 0.5221], ["O", 0.3223, 0.3315, 0.1697], ["O", 0.0307, 0.9815, 0.2924], ["O", 0.0075, 0.1231, 0.4806], ["O", 0.8162, 0.648, 0.6956], ["O", 0.0124, 0.3343, 0.4018], ["O", 0.5758, 0.6767, 0.0076], ["O", 0.7272, 0.0019, 0.6431], ["O", 0.4038, 0.9023, 0.0864], ["O", 0.6061, 0.5038, 0.5386], ["O", 0.7988, 0.3728, 0.5347], ["O", 0.1115, 0.7889, 0.0261], ["O", 0.5454, 0.9729, 0.3238], ["O", 0.303, 0.5431, 0.5019], ["O", 0.5158, 0.6655, 0.7344], ["O", 0.427, 0.7229, 0.2645], ["La", 0.8837, 0.8295, 0.3425], ["Zr", 0.8986, 0.1802, 0.8436], ["O", 0.2186, 0.365, 0.8801], ["O", 0.018, 0.1948, 0.1765], ["O", 0.8144, 0.6291, 0.9468], ["Zr", 0.6839, 0.3396, 0.6838], ["O", 0.0638, 0.9158, 0.77], ["Zr", 0.8246, 0.3027, 0.1107], ["Zr", 0.1839, 0.8067, 0.8477], ["Zr", 0.078, 0.6326, 0.1241], ["La", 0.8725, 0.8627, 0.6893], ["O", 0.7937, 0.1247, 0.1264], ["O", 0.476, 0.9869, 0.8013], ["O", 0.338, 0.5023, 0.7453], ["O", 0.4837, 0.9557, 0.5489], ["La", 0.134, 0.6503, 0.5615], ["O", 0.5193, 0.4693, 0.2295], ["O", 0.0644, 0.1314, 0.9287], ["Zr", 0.4599, 0.833, 0.6895], ["Zr", 0.3876, 0.3309, 0.8213], ["O", 0.6984, 0.1937, 0.801]]}, "structure_after_r2scan": {"lattice_angstrom": [[11.155, -0.13, -0.111], [-0.13, 10.805, 0.094], [-0.111, 0.094, 11.551]], "sites_fractional": [["O", 0.7144, 0.8437, 0.1984], ["O", 0.4248, 0.4638, 0.9557], ["O", 0.1236, 0.641, 0.7935], ["O", 0.1084, 0.5469, 0.2788], ["La", 0.1484, 0.2942, 0.0549], ["O", 0.3375, 0.7161, 0.9211], ["O", 0.9444, 0.6168, 0.4559], ["La", 0.6282, 0.3664, 0.3646], ["Zr", 0.9373, 0.4799, 0.332], ["O", 0.6205, 0.1991, 0.5197], ["O", 0.9116, 0.3167, 0.9557], ["La", 0.0864, 0.9804, 0.0887], ["O", 0.2273, 0.8149, 0.4359], ["O", 0.8613, 0.3242, 0.7259], ["O", 0.4554, 0.7295, 0.5284], ["La", 0.3914, 0.1623, 0.5598], ["O", 0.3001, 0.0401, 0.3828], ["O", 0.7756, 0.0389, 0.3571], ["Zr", 0.1291, 0.978, 0.4618], ["Zr", 0.6527, 0.0111, 0.1833], ["O", 0.2909, 0.8095, 0.6987], ["O", 0.0564, 0.4508, 0.6342], ["Zr", 0.4998, 0.3625, 0.0867], ["O", 0.4494, 0.221, 0.9624], ["Zr", 0.3997, 0.8466, 0.3978], ["Zr", 0.9725, 0.3066, 0.5788], ["Zr", 0.2524, 0.5415, 0.9021], ["O", 0.9186, 0.4822, 0.1514], ["La", 0.7434, 0.6317, 0.1329], ["O", 0.7591, 0.5594, 0.3367], ["O", 0.2729, 0.0893, 0.1186], ["O", 0.2684, 0.5904, 0.1017], ["O", 0.2497, 0.9811, 0.9063], ["La", 0.9347, 0.5082, 0.822], ["Zr", 0.4124, 0.0334, 0.9755], ["Zr", 0.4195, 0.7113, 0.0858], ["Zr", 0.4423, 0.5408, 0.6087], ["O", 0.0861, 0.5066, 0.9822], ["Zr", 0.3792, 0.155, 0.2598], ["O", 0.8161, 0.3124, 0.2924], ["O", 0.0188, 0.1751, 0.71], ["Zr", 0.1626, 0.0852, 0.7714], ["Zr", 0.6567, 0.0203, 0.4912], ["Zr", 0.6564, 0.6458, 0.8487], ["Zr", 0.7675, 0.6082, 0.521], ["O", 0.5429, 0.1974, 0.1932], ["O", 0.9443, 0.7287, 0.1826], ["O", 0.6764, 0.4721, 0.7818], ["O", 0.3239, 0.1755, 0.7543], ["O", 0.7427, 0.7926, 0.4979], ["O", 0.6627, 0.8253, 0.7857], ["O", 0.8403, 0.0029, 0.8671], ["O", 0.606, 0.0226, 0.0048], ["O", 0.4864, 0.3452, 0.666], ["O", 0.6806, 0.3956, 0.0761], ["Zr", 0.661, 0.012, 0.8377], ["La", 0.3179, 0.5001, 0.3018], ["O", 0.205, 0.0569, 0.6005], ["O", 0.4072, 0.2849, 0.3874], ["Zr", 0.9303, 0.1582, 0.3264], ["O", 0.0116, 0.8523, 0.5265], ["O", 0.3286, 0.3215, 0.1705], ["O", 0.0297, 0.9905, 0.2964], ["O", 0.9951, 0.1207, 0.4858], ["O", 0.8349, 0.6449, 0.6821], ["O", 0.016, 0.3333, 0.4041], ["O", 0.5771, 0.6721, 0.0059], ["O", 0.733, 0.0107, 0.6439], ["O", 0.427, 0.8934, 0.0906], ["O", 0.6059, 0.5018, 0.532], ["O", 0.8063, 0.392, 0.5279], ["O", 0.1167, 0.784, 0.0186], ["O", 0.5287, 0.991, 0.326], ["O", 0.3009, 0.5323, 0.5012], ["O", 0.5091, 0.6551, 0.734], ["O", 0.404, 0.7234, 0.2695], ["La", 0.881, 0.8279, 0.3447], ["Zr", 0.9, 0.1783, 0.8417], ["O", 0.2233, 0.3495, 0.8796], ["O", 0.0095, 0.2151, 0.1775], ["O", 0.8137, 0.6355, 0.9363], ["Zr", 0.6825, 0.3359, 0.6681], ["O", 0.0682, 0.9168, 0.7689], ["Zr", 0.8303, 0.3055, 0.1101], ["Zr", 0.1893, 0.8082, 0.8491], ["Zr", 0.0732, 0.6223, 0.1185], ["La", 0.8745, 0.8627, 0.6868], ["O", 0.7942, 0.123, 0.1395], ["O", 0.4756, 0.9764, 0.8119], ["O", 0.3285, 0.4986, 0.7431], ["O", 0.4883, 0.9623, 0.5533], ["La", 0.1373, 0.65, 0.5698], ["O", 0.5128, 0.4894, 0.216], ["O", 0.062, 0.1272, 0.9306], ["Zr", 0.4647, 0.8303, 0.6898], ["Zr", 0.3938, 0.3308, 0.8206], ["O", 0.687, 0.1933, 0.7956]]}, "run_times": ["r²SCAN and HSE06 on the channel's crystal in our DFT code (8 atoms): 8 s on 16 vCPUs (Intel Xeon).", "melt, quench and vibrations of the glass with PET-MAD, 6 runs (97 atoms): 1,274 to 2,112 s each on 4 vCPUs (AMD EPYC, Intel Xeon).", "r²SCAN relaxation of the glass in our DFT code, 6 runs (97 atoms): 145 to 419 s each on 16 vCPUs (AMD EPYC).", "levels of the glass in our DFT code, once with HSE06 and twice with dielectric-dependent PBE0, 6 runs (97 atoms): 240 to 477 s each on 16 vCPUs (AMD EPYC, Intel Xeon).", "melt and quench of the insulator on the channel with PET-MAD, 10 runs (274 atoms): 1,024 to 1,807 s each on 16 vCPUs (AMD EPYC).", "r²SCAN relaxation of the stack in our DFT code, 10 runs (370 atoms): 224 to 749 s each on 16 vCPUs (AMD EPYC, Intel Xeon)."]}